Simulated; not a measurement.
{"title": "NH₃(g) + CH₃* → NH₂* + CH₄(g), at a surface Ga atom on otherwise H-covered GaN(0001), strained by +1.5% in its plane", "sort": "exchange with a surface group", "process": "epitaxy on GaN from the vapour, or its doping, pretreatment or contamination", "equation": "NH₃(g) + CH₃* → NH₂* + CH₄(g)", "surface": "H-covered GaN(0001), strained by +1.5% in its plane: the face that ends in Ga. Three top atoms in four bear H, except at the reacting site. The site is two neighbouring top atoms (Ga and Ga), of which the first bears CH₃ and the second H. The step takes place at the first of those two atoms. In the equation, * marks a group on the surface.", "molecules": ["ammonia"], "series": [{"series": "exchange with a surface group, as the strain changes (reaction: NH₃(g) + CH₃* → NH₂* + CH₄(g); crystal: GaN; face: (0001); cover of the other sites: H; other atom's group: H; at a surface Ga atom, with one top atom in four uncovered)", "what_changes": "the strain", "here": "strained by +1.5% in its plane"}], "method": {"slab": "The slab has 8 atomic layers, and was built, before its strain, at the bulk's r²SCAN+rVV10 lattice constants. Its lowest two layers are held, as is the underside's ending of H on three dangling bonds in four and BF₃ on the fourth. The top's reconstruction and cover were chosen, and weren't tested against others. For this record DFT relaxed all but the 45 held atoms of the slab's 129 (Ga₄₈B₃CH₂₀N₄₈F₉), in a periodic cell of 11.17 by 11.17 Å at 120° (1.08 nm²) that is 27.5 Å high.", "dft": "Plane-wave PAW DFT in our DFT code, with a cutoff of 570 eV (around which the plane waves fade out), a 2×2 mesh of k-points shifted from Γ by 0.5 and 0.5 of a step, Gaussian smearing of 0.02 eV and a dipole correction. Each gas is one molecule in a box, at the same cutoff. Structures were converged on r²SCAN+rVV10's own forces, to 0.03 eV/Å unless a doubt says otherwise, by our optimiser, in which a learned potential only chooses the next point. Each energy is then a single point with a search for lower electronic states, magnetic ones included. The values in HSE06-D3(BJ), rev-vdW-DF2, RPBE and ωB97M-V are such single points on r²SCAN+rVV10's structures, and not those methods' own minima or saddles. RPBE has no dispersion term, so can put a state that dispersion binds, as it does a large adsorbed molecule, far too high.", "search": "Paths were searched with the potential PET-MAD (PET-MAD-S 1.6, learned from r²SCAN without spin), with D3(BJ) added. From 1 choice of reacting atoms it relaxed 96 poses with the bonds half made, tried to climb from 2 of them to saddles, and drove the bonds from 10 other starts, and found 12 paths, repeats included. One of the lowest paths was then tried in DFT. Each saddle has a negative curvature in DFT, and was followed down on both sides. A lower path, or another reaction altogether, may exist. Any barrier between the gas and the path's start wasn't searched for in DFT.", "zero_point_terms": "They are harmonic, from the vibrations of 12 atoms at and around the reacting bonds, with all the others held. Each is for r²SCAN+rVV10's own states, and needn't suit a method whose value is between others.", "warnings": "The optimiser's points go through the program's interface for dynamics, which can warn of a trajectory's energy whenever the search jumps to an unrelated structure. A real change of electronic state at a given structure shows against its single point, and is then listed as a doubt."}, "known_errors": ["This sort of step hasn't been checked against measurements. Where 17 of our saddles' energies from the gas were set against experiments, mostly for small molecules on silicon and metals, r²SCAN+rVV10 was off by 0.38 eV on average (70% of their mean size), and too low in 16. On the same structures the error was 0.30 eV (55%) in rev-vdW-DF2, 0.28 eV (51%) in RPBE.", "In 94 random steps of this kind, a second search with two to four times the tries found a path more than 0.1 eV lower, or one with no barrier, in 6, where barriers averaged 1.0 eV. Six slower ones hadn't ended, and neither search can find a mechanism that wasn't among its routes.", "On our structures, mostly of non-metals, VASP's single points repeated 133 of r²SCAN+rVV10's barriers to 0.008 eV on average (1% of their mean size), and 159 reaction energies to 0.012 eV (1%). A finer k-mesh moved such values by under 0.01 eV on average (under 1%), and by 0.17 eV at most.", "Energies are electronic ones, extrapolated to no smearing, with no zero-point, thermal or entropy terms and no spin–orbit coupling. They hold for this slab and coverage, and the slab's size wasn't varied for this case."], "reacting_bonds": {"site_and_mechanism": "the molecule's H atom bonds to the surface group's C atom, and the rest of the molecule stays on the surface", "bonds_to_form": ["H131–C126"], "bonds_to_break": ["N130–H131", "Ga6–C126"], "pairs_that_the_search_drew_together": ["N130–Ga6"]}, "outcome": "One saddle was found on the path.", "values": [{"quantity": "barrier", "definition": "The energy of the saddle less that of the path's start.", "eV": {"r²SCAN+rVV10": 1.5, "HSE06-D3(BJ)": 1.57, "rev-vdW-DF2": 1.45, "RPBE": 1.49, "ωB97M-V": 1.68}, "agreement": "The slab's 4 methods with dispersion span 0.23 eV, or 15% of r²SCAN+rVV10's value.", "zero_point_term_to_add_eV": {"r²SCAN+rVV10": -0.17}}, {"quantity": "saddle's energy from the gas", "definition": "The energy of the saddle less that of the reactants apart. It's negative where the saddle lies below the gas's level.", "eV": {"r²SCAN+rVV10": -0.45, "HSE06-D3(BJ)": -0.36, "rev-vdW-DF2": -0.27, "RPBE": 0.36, "ωB97M-V": -0.27}, "agreement": "The slab's 4 methods with dispersion agree on the sign, and span 0.18 eV, or 40% of r²SCAN+rVV10's value. RPBE, without dispersion, has the opposite sign to r²SCAN+rVV10.", "zero_point_term_to_add_eV": {"r²SCAN+rVV10": -0.02}}, {"quantity": "reverse barrier", "definition": "The energy of the saddle less that of the path's end.", "eV": {"r²SCAN+rVV10": 0.24, "HSE06-D3(BJ)": 0.27, "rev-vdW-DF2": 0.27, "RPBE": 0.4, "ωB97M-V": 0.4}, "agreement": "The slab's 4 methods with dispersion span 0.16 eV, or 67% of r²SCAN+rVV10's value.", "zero_point_term_to_add_eV": {"r²SCAN+rVV10": -0.07}}, {"quantity": "adsorption energy", "definition": "The energy of the path's start less that of the reactants apart. It's negative where the gas binds, before it reacts. Only places near the reacting sites were searched.", "eV": {"r²SCAN+rVV10": -1.95, "HSE06-D3(BJ)": -1.93, "rev-vdW-DF2": -1.71, "RPBE": -1.13, "ωB97M-V": -1.96}, "agreement": "The slab's 4 methods with dispersion agree on the sign, and span 0.25 eV, or 13% of r²SCAN+rVV10's value. RPBE, without dispersion, has the same sign as r²SCAN+rVV10.", "zero_point_term_to_add_eV": {"r²SCAN+rVV10": 0.14}}, {"quantity": "reaction energy", "definition": "The energy of the products apart less that of the reactants apart. It's negative where the step releases energy. The surface after was relaxed from this path's end, and may not be in its lowest form.", "eV": {"r²SCAN+rVV10": -0.68, "HSE06-D3(BJ)": -0.59, "rev-vdW-DF2": -0.63, "RPBE": -0.54, "ωB97M-V": -0.61}, "agreement": "The slab's 4 methods with dispersion agree on the sign, and span 0.09 eV, or 13% of r²SCAN+rVV10's value. RPBE, without dispersion, has the same sign as r²SCAN+rVV10.", "zero_point_term_to_add_eV": {"r²SCAN+rVV10": 0.05}}, {"quantity": "reaction energy before anything leaves", "definition": "The energy of the path's end less that of the reactants apart.", "eV": {"r²SCAN+rVV10": -0.69, "HSE06-D3(BJ)": -0.62, "rev-vdW-DF2": -0.54, "RPBE": -0.04, "ωB97M-V": -0.67}, "agreement": "The slab's 4 methods with dispersion agree on the sign, and span 0.15 eV, or 22% of r²SCAN+rVV10's value. RPBE, without dispersion, has the same sign as r²SCAN+rVV10.", "zero_point_term_to_add_eV": {"r²SCAN+rVV10": 0.04}}, {"quantity": "desorption energy of what leaves", "definition": "The energy of the products apart less that of the path's end. It includes the surface's relaxation afterwards, and no barrier to it was searched for.", "eV": {"r²SCAN+rVV10": 0.02, "HSE06-D3(BJ)": 0.03, "rev-vdW-DF2": -0.1, "RPBE": -0.5, "ωB97M-V": 0.07}, "agreement": "The slab's 4 methods with dispersion disagree on the sign, and span 0.17 eV.", "zero_point_term_to_add_eV": {"r²SCAN+rVV10": 0.0}}], "rate_constants": {"about": "log₁₀ of rates in s⁻¹ over one saddle at one site, by harmonic transition-state theory. Each takes its method's energies, and r²SCAN+rVV10's quantum vibrations of the atoms that the zero-point terms cover, with those under 50 cm⁻¹ raised to that. The spread is that of the methods with dispersion. It isn't the whole error, since tunnelling, other paths, anharmonic motion and the other atoms' entropy are left out. None is given where a barrier is too low for the theory, or from a molecule that the method binds by under 3kT. They haven't been checked against measurements, and aren't rates of growth or etching.", "tables": [{"of": "From the gas over the saddle. It's for a free site and an ideal gas at 1 Torr, and holds while adsorbed molecules mostly desorb again. None is given where they would mostly fill the site.", "rates": [{"celsius": 700, "log10_per_second": {"r²SCAN+rVV10": 4.3, "HSE06-D3(BJ)": 3.8, "rev-vdW-DF2": 3.3, "RPBE": 0.1, "ωB97M-V": 3.3}, "spread_in_decades": 1.0}, {"celsius": 900, "log10_per_second": {"r²SCAN+rVV10": 3.9, "HSE06-D3(BJ)": 3.5, "rev-vdW-DF2": 3.1, "RPBE": 0.4, "ωB97M-V": 3.2}, "spread_in_decades": 0.8}, {"celsius": 1100, "log10_per_second": {"r²SCAN+rVV10": 3.7, "HSE06-D3(BJ)": 3.4, "rev-vdW-DF2": 3.0, "RPBE": 0.7, "ωB97M-V": 3.1}, "spread_in_decades": 0.7}]}, {"of": "From the path's start over the saddle. The molecule can desorb instead, so this doesn't rank gases by how readily they react.", "rates": [{"celsius": 700, "log10_per_second": {"r²SCAN+rVV10": 6.0, "HSE06-D3(BJ)": 5.6, "rev-vdW-DF2": 6.2, "RPBE": 6.0, "ωB97M-V": 5.0}, "spread_in_decades": 1.2}, {"celsius": 900, "log10_per_second": {"r²SCAN+rVV10": 7.2, "HSE06-D3(BJ)": 6.9, "rev-vdW-DF2": 7.4, "RPBE": 7.2, "ωB97M-V": 6.4}, "spread_in_decades": 1.0}, {"celsius": 1100, "log10_per_second": {"r²SCAN+rVV10": 8.1, "HSE06-D3(BJ)": 7.8, "rev-vdW-DF2": 8.2, "RPBE": 8.1, "ωB97M-V": 7.4}, "spread_in_decades": 0.8}]}]}, "states": {"about": "All of these are r²SCAN+rVV10's, unless a key names another method. An atom's number is its place in the cell, and a bonded neighbour is any atom within about 1.3 times the sum of the covalent radii, which at a saddle can be a mere contact. Energies count from the surface before the step, with any arriving gas far away. An imaginary wavenumber is from DFT's curvature along a direction that the optimiser's model gave, so its size is a lower limit. Stiff vibrations are the harmonic ones above 1300 cm⁻¹, of the atoms around the reacting bonds alone. A slab's gap and edges are those of the whole thin slab at its k-points, surface states and underside included, so they aren't the material's own. Those points omit Γ, so they can overstate even the slab's gap, and serve only to compare states. Where a molecule has no bound empty level, its LUMO is a state of its box. The dipole is the whole cell's, and is positive where its positive end is on top.", "in_order": [{"state": "the surface before the step", "is": "a minimum", "lengths_Å": {"Ga6–C126": 1.96}, "stiff_vibrations_per_cm": [1443, 1449, 3033, 3104, 3131], "bonded_neighbours_Å": {"Ga6": "C126 1.96, N17 1.99, N20 2.02, N16 2.02", "C126": "H129 1.09, H128 1.09, H127 1.09, Ga6 1.96"}, "bader_charges_e": {"Ga6": 1.54, "C126": -0.42}, "gap_eV": {"r²SCAN+rVV10": 3.17, "HSE06-D3(BJ)": 4.05}, "band_edges_from_the_vacuum_eV": {"r²SCAN+rVV10": {"highest_filled": -7.13, "lowest_empty": -3.95}, "HSE06-D3(BJ)": {"highest_filled": -7.66, "lowest_empty": -3.6}}, "dipole_e_Å": 0.65}, {"state": "the arriving gas", "is": "a molecule of NH₃", "lengths_Å": {"N130–H131": 1.01}, "stiff_vibrations_per_cm": [1670, 1670, 3475, 3593, 3595], "bonded_neighbours_Å": {"N130": "H133 1.01, H131 1.01, H132 1.01", "H131": "N130 1.01"}, "bader_charges_e": {"N130": -1.05, "H131": 0.35}, "homo_lumo_gap_eV": {"r²SCAN+rVV10": 6.24, "HSE06-D3(BJ)": 6.76}}, {"state": "the path's start", "is": "a minimum", "energy_eV": -1.95, "lengths_Å": {"H131–C126": 2.45, "N130–H131": 1.02, "Ga6–C126": 1.98, "N130–Ga6": 3.75}, "bonded_neighbours_Å": {"Ga6": "C126 1.98, N17 1.99, N16 2.00, N20 2.01", "C126": "H129 1.09, H127 1.09, H128 1.09, Ga6 1.98", "N130": "H131 1.02, H133 1.02, H132 1.02, Ga1 2.04", "H131": "N130 1.02"}, "bader_charges_e": {"Ga6": 1.55, "C126": -0.43, "N130": -1.17, "H131": 0.44, "sum over the atoms from the gas": 0.13}, "gap_eV": {"r²SCAN+rVV10": 3.24, "HSE06-D3(BJ)": 4.11}, "dipole_e_Å": 1.11, "other_bonds_since_the_reactants": "Ga1–N130 formed"}, {"state": "the saddle", "is": "a saddle", "energy_eV": -0.45, "lengths_Å": {"H131–C126": 1.27, "N130–H131": 1.55, "Ga6–C126": 2.24, "N130–Ga6": 3.31}, "angles_deg": {"N130–H131–C126": 160, "Ga6–C126–H131": 71}, "imaginary_wavenumber_per_cm": 849, "bonded_neighbours_Å": {"Ga6": "N16 1.93, N17 1.93, N20 1.97, C126 2.24", "C126": "H129 1.09, H128 1.09, H127 1.10, H131 1.27, Ga6 2.24", "N130": "H133 1.02, H132 1.02, Ga1 1.91", "H131": "C126 1.27"}, "bader_charges_e": {"Ga6": 1.64, "C126": -0.43, "N130": -1.26, "H131": 0.34}, "gap_eV": {"r²SCAN+rVV10": 3.21, "HSE06-D3(BJ)": 4.08}, "dipole_e_Å": 1.0, "other_bonds_since_the_reactants": "Ga1–N130 formed"}, {"state": "the path's end", "is": "a minimum", "energy_eV": -0.69, "lengths_Å": {"H131–C126": 1.11, "N130–H131": 2.3, "Ga6–C126": 2.7, "N130–Ga6": 3.67}, "bonded_neighbours_Å": {"Ga6": "N16 1.90, N17 1.90, N20 1.93", "C126": "H129 1.09, H128 1.09, H127 1.09, H131 1.11", "N130": "H132 1.01, H133 1.01, Ga1 1.86", "H131": "C126 1.11"}, "bader_charges_e": {"Ga6": 1.63, "C126": -0.08, "N130": -1.29, "H131": 0.04}, "gap_eV": {"r²SCAN+rVV10": 2.53, "HSE06-D3(BJ)": 3.52}, "dipole_e_Å": 0.86, "other_bonds_since_the_reactants": "Ga1–N130 formed"}, {"state": "the surface after the step", "is": "a minimum", "lengths_Å": {"N130–Ga6": 2.08}, "stiff_vibrations_per_cm": [1544, 3429, 3521], "bonded_neighbours_Å": {"Ga6": "N16 1.93, N17 1.94, N20 2.02, N130 2.08", "N130": "H133 1.02, H132 1.02, Ga6 2.08, Ga1 2.10"}, "bader_charges_e": {"Ga6": 1.65, "N130": -1.29}, "gap_eV": {"r²SCAN+rVV10": 3.17, "HSE06-D3(BJ)": 4.04}, "band_edges_from_the_vacuum_eV": {"r²SCAN+rVV10": {"highest_filled": -6.73, "lowest_empty": -3.56}, "HSE06-D3(BJ)": {"highest_filled": -7.24, "lowest_empty": -3.2}}, "dipole_e_Å": 0.9, "other_bonds_since_the_reactants": "Ga1–N130 formed"}, {"state": "the leaving gas", "is": "a molecule of CH₄", "lengths_Å": {"H131–C126": 1.09}, "bonded_neighbours_Å": {"C126": "H131 1.09, H129 1.09, H127 1.09, H128 1.09", "H131": "C126 1.09"}, "bader_charges_e": {"C126": 0.02, "H131": -0.01}, "homo_lumo_gap_eV": {"r²SCAN+rVV10": 9.73, "HSE06-D3(BJ)": 10.18}}]}, "structures": {"about": "Positions in Å of the reacting groups and the atoms that hold them, with the vacuum along +z. The slab is periodic in its plane, so two bonded atoms may be printed a cell apart. The minima and saddles are r²SCAN+rVV10's.", "the path's start": "Ga1 3.72 0.00 16.23; Ga6 3.71 3.22 16.46; N16 4.66 1.62 15.73; N17 1.86 3.22 15.73; N20 4.67 4.83 15.72; C126 3.72 3.31 18.43; H127 3.67 4.36 18.76; H128 2.85 2.81 18.86; H129 4.64 2.90 18.85; N130 3.73 -0.06 18.27; H131 3.73 0.88 18.67; H132 4.56 -0.55 18.59; H133 2.91 -0.56 18.61", "the saddle": "Ga1 3.71 0.00 16.34; Ga6 3.71 3.17 16.28; N16 4.68 1.62 15.69; N17 1.86 3.22 15.74; N20 4.66 4.82 15.74; C126 3.67 3.22 18.52; H127 3.58 4.25 18.14; H128 2.80 3.12 19.17; H129 4.60 3.21 19.09; N130 3.67 0.46 18.19; H131 3.66 2.01 18.13; H132 4.51 0.19 18.70; H133 2.87 0.10 18.69", "the path's end": "Ga1 3.70 -0.02 16.41; Ga6 3.72 3.20 16.11; N16 4.67 1.61 15.72; N17 1.85 3.22 15.73; N20 4.67 4.83 15.73; C126 3.68 3.50 18.80; H127 3.50 4.39 18.20; H128 2.87 3.44 19.52; H129 4.65 3.59 19.28; N130 3.64 0.22 18.26; H131 3.66 2.53 18.27; H132 4.49 -0.04 18.74; H133 2.88 -0.27 18.70"}, "run_times": ["relaxations with the learned potential PET-MAD and D3(BJ) (129 atoms): 25 s on 8 vCPUs (Intel Xeon).", "search for the step's paths with the learned potential PET-MAD and D3(BJ) (133 atoms): 944 s on 16 vCPUs (AMD EPYC).", "r²SCAN+rVV10 relaxation in our DFT code, with the learned potential PET-MAD choosing the steps, 3 runs (128 to 133 atoms): 80 to 582 s each on 16 vCPUs (AMD EPYC, Intel Xeon).", "r²SCAN+rVV10 single point in our DFT code, with a search for lower electronic states, 6 runs (128 to 133 atoms): 132 to 309 s each on 16 vCPUs (AMD EPYC, AMD EPYC 9755, AMD EPYC 9R45, Intel Xeon, Intel Xeon 6975P-C).", "r²SCAN+rVV10 relaxation of a molecule in our DFT code, with the learned potential PET-MAD choosing the steps, 2 runs (4 to 5 atoms): 22 to 32 s each on 8 vCPUs (AMD EPYC).", "r²SCAN+rVV10 single point of a molecule in our DFT code, with a search for lower electronic states, 2 runs (4 to 5 atoms): 16 to 33 s each on 8 vCPUs (AMD EPYC).", "r²SCAN+rVV10 search for saddles and their ends in our DFT code, with the learned potential PET-MAD choosing the steps (133 atoms): 618 s on 16 vCPUs (AMD EPYC).", "rev-vdW-DF2 single point of a molecule in our DFT code, with a search for lower electronic states, 2 runs (4 to 5 atoms): 11 to 14 s each on 8 vCPUs (AMD EPYC).", "RPBE single point of a molecule in our DFT code, with a search for lower electronic states, 2 runs (4 to 5 atoms): 7 to 8 s each on 8 vCPUs (AMD EPYC).", "HSE06-D3(BJ) single point of a molecule in our DFT code, with a search for lower electronic states, 2 runs (4 to 5 atoms): 12 to 15 s each on 8 vCPUs (AMD EPYC).", "ωB97M-V single point of a molecule in our DFT code, with a search for lower electronic states, 2 runs (4 to 5 atoms): 30 to 40 s each on 8 vCPUs (AMD EPYC).", "rev-vdW-DF2 single point in our DFT code, with a search for lower electronic states (129 atoms): 178 s on 16 vCPUs (Intel Xeon).", "RPBE single point in our DFT code, with a search for lower electronic states (129 atoms): 88 s on 16 vCPUs (AMD EPYC).", "HSE06-D3(BJ) single point in our DFT code, with a search for lower electronic states (129 atoms): 2,188 s on 16 vCPUs (Intel Xeon).", "a run of our DFT code that needed more memory, 2 runs (128 to 129 atoms): 2,745 to 4,147 s each on 16 vCPUs (Intel Xeon).", "ωB97M-V single point in our DFT code, with a search for lower electronic states (129 atoms): 83 s on one H100.", "rev-vdW-DF2 single points on 4 structures in our DFT code, with a search for lower electronic states (133 atoms): 451 s on 16 vCPUs (AMD EPYC).", "RPBE single points on 4 structures in our DFT code, with a search for lower electronic states (133 atoms): 411 s on 16 vCPUs (AMD EPYC).", "HSE06-D3(BJ) single points on 4 structures in our DFT code, with a search for lower electronic states (133 atoms): 3,382 s on 16 vCPUs (AMD EPYC).", "ωB97M-V single points on 4 structures in our DFT code, with a search for lower electronic states (133 atoms): 360 s on one H100.", "r²SCAN+rVV10 force constants by finite differences in our DFT code, 5 runs (128 to 133 atoms): 1,193 to 3,824 s each on 16 vCPUs (AMD EPYC, AMD EPYC 9755, Intel Xeon, Intel Xeon 6975P-C).", "r²SCAN+rVV10 force constants by finite differences in our DFT code, 2 runs (4 to 5 atoms): 49 to 70 s each on 8 vCPUs (AMD EPYC)."]}